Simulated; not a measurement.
{"formula": "Nb2Mn5AlB2", "space_group": "P4/mbm", "property": "relaxed structure and formation energy", "method": {"name": "r²SCAN", "program": "dft", "known_error": "On magnetic metals in our tests, it missed measured formation enthalpies by 0.08 eV per atom and volumes by 2% on average. Its competing phases and elements may have used any of our builds. Put on one zero, their energies agreed within 0.13 meV per atom in nine of ten, but about one magnetic run in fifty ended in another state."}, "notes": ["A learned potential took the relaxation's first steps, and DFT finished it. No distortion of lower symmetry was looked for, except any that an order of spins or orbitals brings, so the crystal may be unstable against one.", "The hull is built from a list of measured and predicted phases of these elements, in the same method. Most of those were relaxed by a learned potential and then loosely by DFT, which in a few left the potential's cell as it was.", "In our tests the cohesive energies of 22 transition metals missed by 0.4 eV per atom on average, and a compound carries its elements' errors in proportion.", "The states at the Fermi level are averaged over about 0.1 eV.", "A label such as Mn1 counts that element's sites, in the structure's order.", "Our list of phases has no other structure of this formula, so none was compared.", "r²SCAN can give a metal moments that are too large, or that the real one lacks, and can choose the wrong order."], "caution": "Some of these results are doubtful; see the notes after them.", "structure": {"cell": {"a": 8.629, "c": 3.17}, "sites": [["Nb", "4g", 0.1754, 0.6754, 0], ["Mn", "2c", 0, 0.5, 0.5], ["Mn", "8j", 0.068, 0.222, 0.5], ["Al", "2a", 0, 0, 0], ["B", "4g", 0.3811, 0.8811, 0]], "relaxed_in": "r²SCAN", "before_relaxation": {"source": "a calculated one from the Alexandria database", "space_group": "P4/mbm", "cell": {"a": 8.729, "c": 3.055}, "sites": [["Nb", "4g", 0.1756, 0.6756, 0], ["Mn", "2c", 0, 0.5, 0.5], ["Mn", "8j", 0.0681, 0.2203, 0.5], ["Al", "2a", 0, 0, 0], ["B", "4g", 0.3779, 0.8779, 0]]}}, "values": {"formation_energy_eV_per_atom": -0.314, "energy_above_hull_meV_per_atom": 101, "cohesive_energy_eV_per_atom": 4.81, "band_gap_eV": 0.0, "states_at_fermi_level_per_eV_per_atom": 0.35, "unenhanced_sommerfeld_coefficient_mJ_per_K2_per_mol_of_atoms": 0.82, "density_g_per_cm3": 7.16, "volume_Å3_per_atom": 11.8, "magnetic_order": "ferrimagnetic", "kind_of_order_is_decided_in_this_method": false, "net_moment_μB_per_formula_unit": 7.5, "dimensions_of_bonding": 3, "is_polar": false, "nearest_neighbours_Å": {"Mn–B": 2.14, "Nb–B": 2.51, "Mn–Al": 2.55}, "neighbours": {"Nb": "3 B (1 at 2.51 and 2 at 2.59 Å), 10 Mn (2 at 2.66, 4 at 2.75 and 4 at 2.78 Å), 2 Nb at 3.17 Å and 2 Al at 3.18 Å", "Mn1": "4 B at 2.15 Å, 4 Mn at 2.47 Å and 4 Nb at 2.66 Å", "Mn2": "2 B at 2.14 Å (95° apart), 4 Mn (1 at 2.47, 1 at 2.56 and 2 at 2.83 Å), 2 Al at 2.55 Å and 4 Nb (2 at 2.75 and 2 at 2.78 Å)", "Al": "8 Mn at 2.55 Å, 2 Al at 3.17 Å and 4 Nb at 3.18 Å", "B": "6 Mn (4 at 2.14 and 2 at 2.15 Å) and 3 Nb (1 at 2.51 and 2 at 2.59 Å)"}, "lowest_mixture_of_other_formulas": [{"formula": "Mn3Al", "space_group": "I4/mmm", "share_of_atoms": 0.4, "formation_energy_eV_per_atom": -0.186, "structure_is_from": "our own calculations"}, {"formula": "NbB", "space_group": "Cmcm", "share_of_atoms": 0.4, "formation_energy_eV_per_atom": -0.851, "structure_is_from": "the Materials Project"}, {"formula": "Mn", "share_of_atoms": 0.2}], "energy_above_that_mixture_meV_per_atom": 101}, "notes_on_the_results": {"notes": ["The formation energy is relative to bcc Nb, antiferromagnetic δ-Mn (lower in r²SCAN than its usual form), fcc Al and α-rhombohedral B.", "The magnetic order is undecided, since the lowest states are too close to rank with confidence."]}, "run_times": {"relaxation_and_ground_state": ["The learned potential PET-OMat, first guess at the structure, which DFT may not use (20 atoms): 9 s on 4 vCPUs (AMD EPYC).", "r²SCAN single point, 2 runs (20 atoms, spin-polarised): 2.5 min (126 k-points, light settings) and 6.3 min (40 k-points) on 4 vCPUs (Intel Xeon).", "r²SCAN single point (20 atoms, 112 k-points, spin-polarised, light settings): 2.8 min on 16 vCPUs (Intel Xeon).", "r²SCAN relaxation, 4 runs (spin-polarised): from 19 s (20 atoms, 144 k-points, 9 steps) to 9.0 min (40 atoms, 96 k-points, 10 steps) on 16 vCPUs, summing to 11 min.", "r²SCAN single point, 5 runs (20 atoms, light settings): from 15 s (126 k-points) to 53 s (144 k-points, spin-polarised) on 4 vCPUs (Intel Xeon), summing to 2.9 min.", "r²SCAN single point, 18 runs (spin-polarised): from 13 s (20 atoms, 126 k-points, light settings) to 5.3 min (40 atoms, 96 k-points, light settings) on 16 vCPUs (Intel Xeon), summing to 20 min.", "r²SCAN single point, with its SCF unconverged (20 atoms, 112 k-points, spin-polarised, light settings): 6.3 min on 4 vCPUs (Intel Xeon).", "r²SCAN single point with band energies (20 atoms, 352 k-points, bands at 106 k-points, spin-polarised): 59 s on 16 vCPUs (Intel Xeon).", "Together these used 11 vCPU-hours."]}}